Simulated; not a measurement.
{"material": "amorphous Ti₅₉Ta₄₁ oxide", "family": "optical oxide films and glasses", "design": {"base": "Ti", "second": "Ta", "second_percent": 41, "third": null, "third_percent": 0, "fourth": null, "fourth_percent": 0}, "nominal_atomic_percent": {"O": 68.8, "Ta": 12.79, "Ti": 18.41}, "method": "One cell of this glass, which learned potentials quenched from the melt and DFT then relaxed. One cell's values scatter about the glass's. Springs kept the hot anions from pairing. So fast a quench leaves more disorder than a real glass has, and the composition may really crystallise or unmix. VASP then calculated the cells in r²SCAN+rVV10 at one k-point, without spin. A cell counts as relaxed if no force is over 0.15 eV/Å. A learned potential proposes how the ions follow a strain or a field, and directions in which it slides are pinned. That can leave one cell's modulus a fifth too high. The moduli are Voigt's averages, an upper bound. Neighbours are counted within 1.32 times the cation's usual distance to its three nearest anions, and their means are over the cations. The mean bond length averages each kind of bond's median. The formation energy is from the elements' crystals and molecules, whose runs had their own cutoff and k-meshes, with no correction. The electrons' responses are plain r²SCAN's. The spectrum is of independent electrons on a finer mesh, with the empty bands raised by HSE06's shift. Tauc's line is fitted where α is 30,000 to 200,000 per cm, and no gap is given where it ends well below the cells' lowest transitions. The index is at 633 nm, from ε∞ in a finite field, with that spectrum's dispersion.", "check_against_measurements": {"summary": "Against measurements on dense films and bulk glasses of oxides and oxynitrides, this method's mean error, and its root-mean-square error in a change, were: density 1% low and 5% (45 cases); Young's modulus 18% low and 21% (29 cases); index 1% high and 3% (34 cases); dielectric constant κ 3% low and 37% (76 cases); Tauc gap 13% low and 23% (31 cases, and 1 with no value). Over amorphous materials of all sorts, they were 1% high and 2% for 50 bond lengths, and 1% high and 13% for 53 coordination numbers. No formation energy or thermal conductivity was compared.", "properties": {"density": {"bar": "met", "least_change_taken_as_resolved": "12%"}, "Young's modulus": {"bar": "missed, with an error in a change of 21% (23% among films), against a bar of 11% and 64% for predicting no change", "least_change_taken_as_resolved": "26%"}, "refractive index": {"bar": "missed, with an error in a change of 4.1% among films, against a bar of 3.5% and 19% for predicting no change", "least_change_taken_as_resolved": "7%"}, "dielectric constant κ": {"bar": "missed, with an error in a change of 37% (45% among films), against a bar of 15% and 90% for predicting no change", "least_change_taken_as_resolved": "57%"}, "Tauc gap": {"bar": "missed, with an error in a change of 23%, against a bar of 9% and 39% for predicting no change", "least_change_taken_as_resolved": "26%"}, "mean bond length": {"bar": "missed, with an error in a change of 2.7% among films, against a bar of 2% and 22% for predicting no change", "least_change_taken_as_resolved": "4%"}, "mean coordination number": {"bar": "missed, with an error in a change of 13% (15% among films), against a bar of 10% and 69% for predicting no change", "least_change_taken_as_resolved": "17%"}}}, "atoms_in_the_cell": {"O": 66, "Ta": 12, "Ti": 18}, "density_g_per_cm3": 5.965, "youngs_modulus_gpa": 113.807, "mean_coordination": 5.767, "mean_bond_length_angstrom": 1.954, "formation_energy_ev_per_atom": -3.172, "bulk_modulus_gpa": 95.634, "shear_modulus_gpa": 43.716, "failures": [], "structure_from_the_learned_potential": {"cubic_cell_side_angstrom": 10.491, "positions_angstrom": {"O": [[9.515, 0.506, 3.516], [6.527, 0.251, 6.332], [5.347, 7.294, 3.716], [8.377, 7.446, 5.831], [9.795, 6.498, 7.585], [5.244, 3.539, 8.618], [3.885, 6.94, 5.65], [0.689, 1.57, 6.003], [8.772, 0.481, 5.776], [8.783, 7.742, 1.475], [9.801, 0.799, 8.285], [3.325, 2.088, 5.232], [8.043, 2.925, 4.52], [0.539, 3.428, 4.091], [3.815, 4.6, 6.249], [5.821, 2.921, 6.099], [6.335, 5.202, 5.166], [2.945, 4.663, 3.998], [1.486, 7.322, 5.992], [7.288, 2.561, 10.273], [4.325, 9.726, 5.254], [2.651, 7.788, 3.547], [2.42, 2.934, 7.35], [8.679, 9.036, 8.105], [3.301, 8.768, 7.208], [9.312, 3.028, 2.096], [5.083, 4.944, 2.629], [8.757, 0.442, 0.45], [10.275, 6.075, 3.673], [3.449, 7.02, 0.609], [7.775, 2.623, 7.623], [1.194, 4.996, 6.299], [7.462, 5.195, 7.672], [6.746, 9.499, 0.956], [1.152, 5.446, 9.436], [4.231, 9.415, 2.374], [3.607, 6.376, 8.466], [6.192, 8.121, 7.237], [4.407, 0.971, 7.86], [7.084, 0.072, 9.142], [8.806, 5.03, 10.101], [6.129, 7.065, 1.369], [7.633, 7.332, 9.617], [10.198, 8.45, 4.326], [0.817, 1.487, 1.301], [1.16, 6.963, 1.504], [8.151, 5.279, 2.411], [3.438, 4.399, 0.609], [5.548, 1.238, 4.06], [4.713, 9.316, 9.076], [6.289, 5.043, 0.03], [3.22, 1.791, 2.571], [0.863, 9.27, 2.143], [7.061, 9.499, 3.714], [7.389, 1.331, 2.362], [1.975, 10.215, 4.495], [10.358, 3.334, 8.299], [4.976, 1.038, 0.322], [1.69, 0.287, 8.512], [1.122, 4.179, 1.424], [2.692, 2.059, 9.99], [10.083, 8.998, 10.179], [9.079, 4.921, 5.478], [0.222, 9.344, 6.56], [1.499, 8.009, 8.766], [2.789, 9.547, 0.093]], "Ta": [[2.023, 3.601, 5.244], [10.101, 6.697, 5.573], [4.711, 5.636, 4.402], [5.068, 9.657, 7.113], [8.021, 0.773, 7.613], [9.286, 4.194, 3.582], [0.129, 10.43, 5.036], [7.373, 0.75, 4.252], [2.553, 8.528, 1.734], [8.177, 9.077, 10.151], [2.285, 2.657, 1.211], [0.308, 9.447, 8.478]], "Ti": [[10.286, 7.761, 2.556], [7.36, 3.986, 6.073], [2.773, 6.054, 6.868], [7.79, 6.13, 0.861], [10.026, 5.034, 8.74], [4.415, 2.844, 7.179], [4.873, 5.616, 1.015], [0.974, 1.943, 7.813], [5.887, 8.582, 2.537], [2.761, 8.509, 5.201], [1.912, 5.537, 0.54], [3.283, 8.072, 9.059], [7.786, 7.255, 7.549], [3.749, 0.509, 9.667], [6.937, 3.905, 9.152], [3.82, 0.813, 4.073], [6.814, 1.018, 0.64], [9.574, 1.29, 1.82]]}}, "structure_relaxed_by_dft": {"cubic_cell_side_angstrom": 10.441, "positions_angstrom": {"O": [[9.476, 0.532, 3.486], [6.523, 0.256, 6.298], [5.291, 7.255, 3.684], [8.346, 7.405, 5.814], [9.76, 6.483, 7.589], [5.189, 3.5, 8.563], [3.86, 6.88, 5.62], [0.74, 1.583, 5.982], [8.765, 0.478, 5.752], [8.696, 7.761, 1.451], [9.798, 0.787, 8.257], [3.343, 2.056, 5.222], [8.015, 2.889, 4.484], [0.521, 3.382, 4.053], [3.806, 4.56, 6.194], [5.81, 2.875, 6.036], [6.31, 5.18, 5.143], [2.915, 4.617, 3.951], [1.487, 7.277, 6.002], [7.232, 2.545, 10.218], [4.321, 9.658, 5.247], [2.611, 7.716, 3.54], [2.409, 2.957, 7.302], [8.656, 9.01, 8.08], [3.305, 8.688, 7.187], [9.233, 3.048, 2.026], [5.097, 4.891, 2.603], [8.682, 0.443, 0.436], [10.236, 6.051, 3.656], [3.422, 6.995, 0.62], [7.754, 2.623, 7.582], [1.169, 4.96, 6.257], [7.407, 5.186, 7.633], [6.664, 9.482, 0.953], [1.222, 5.386, 9.344], [4.187, 9.421, 2.421], [3.663, 6.32, 8.426], [6.167, 8.069, 7.218], [4.366, 0.961, 7.802], [7.014, 0.075, 9.084], [8.831, 5.05, 10.084], [6.084, 7.047, 1.35], [7.581, 7.303, 9.56], [10.166, 8.421, 4.324], [0.81, 1.485, 1.292], [1.105, 6.958, 1.466], [8.108, 5.304, 2.408], [3.406, 4.376, 0.624], [5.521, 1.206, 4.025], [4.677, 9.285, 9.057], [6.271, 5.033, 0.012], [3.186, 1.814, 2.566], [0.831, 9.245, 2.156], [7.077, 9.439, 3.689], [7.325, 1.338, 2.341], [2.0, 10.173, 4.454], [10.324, 3.287, 8.305], [4.868, 1.096, 0.327], [1.735, 0.233, 8.465], [1.075, 4.168, 1.414], [2.575, 2.084, 9.871], [10.054, 8.976, 10.158], [9.049, 4.88, 5.46], [0.274, 9.313, 6.526], [1.517, 7.923, 8.779], [2.771, 9.529, 0.13]], "Ta": [[2.003, 3.537, 5.225], [10.07, 6.651, 5.564], [4.67, 5.574, 4.368], [5.063, 9.617, 7.094], [8.011, 0.763, 7.582], [9.247, 4.175, 3.541], [0.153, 10.396, 4.997], [7.356, 0.757, 4.232], [2.526, 8.5, 1.754], [8.136, 9.049, 10.119], [2.28, 2.676, 1.184], [0.322, 9.359, 8.446]], "Ti": [[10.199, 7.743, 2.551], [7.337, 3.963, 6.025], [2.759, 6.01, 6.858], [7.755, 6.112, 0.84], [10.015, 4.998, 8.711], [4.385, 2.805, 7.089], [4.86, 5.603, 1.01], [1.016, 1.919, 7.838], [5.852, 8.56, 2.546], [2.775, 8.467, 5.193], [1.88, 5.526, 0.546], [3.302, 7.992, 9.049], [7.735, 7.173, 7.528], [3.664, 0.516, 9.601], [6.863, 3.866, 9.085], [3.801, 0.786, 4.017], [6.707, 1.019, 0.642], [9.525, 1.308, 1.781]]}}, "run_times": ["melt and quench on the learned potential PET-MAD-S 1.6 (with VASP's single points, to correct its pressure), 2 runs (96 to 103 atoms): 7,412 to 14,691 s each on 4 vCPUs (AMD EPYC).", "r²SCAN+rVV10 relaxation in VASP, 6 runs (96 to 103 atoms): 533 to 8,308 s each on 16 vCPUs (AMD EPYC, Intel Xeon).", "r²SCAN response to a field in VASP, 4 runs (96 to 103 atoms): 867 to 3,500 s each on 16 vCPUs (AMD EPYC, Intel Xeon).", "r²SCAN+rVV10 force constants in VASP, 4 runs (96 to 103 atoms): 612 to 958 s each on 16 vCPUs (AMD EPYC).", "r²SCAN+rVV10 elastic constants in VASP, 6 runs (96 to 103 atoms): 899 to 1,619 s each on 16 vCPUs (AMD EPYC, Intel Xeon).", "HSE06 levels in VASP, 4 runs (96 to 103 atoms): 180 to 322 s each on 16 vCPUs (AMD EPYC, Intel Xeon).", "r²SCAN optical spectrum in VASP, 4 runs (96 to 103 atoms): 924 to 1,248 s each on 16 vCPUs (AMD EPYC).", "melt and quench on the learned potential PET-MAD-S 1.6, 4 runs (96 atoms): 8,002 to 9,063 s each on 4 vCPUs (AMD EPYC)."]}